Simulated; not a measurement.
{"formula": "Ti8S3", "space_group": "C2/m", "property": "electric field gradients and quadrupole couplings", "method": {"name": "r²SCAN", "program": "dft", "known_error": "In our tests on 74 crystals, none a known magnet or with a U, 83 quadrupole couplings lay typically 10% from the measured ones, but small ones can be far off, and in four salts with nearly degenerate d orbitals Fe's Mössbauer splittings were mostly 1.6 to 3 times too large."}, "notes": ["The gradients are for atoms at rest. Vzz is the tensor's principal value of largest size. A coupling is the size of eQVzz/h, for the isotope's tabulated quadrupole moment Q (Stone, IAEA, INDC(NDS)-0833, 2021). A site's number counts its element's sites in the structure's order.", "The gradients are those of the magnetic state, whose order, uneven filling of the orbitals or slight distortion can give a site a gradient or an asymmetry that the structure's symmetry forbids. Where it makes a site's atoms differ, the largest is given. An NQR line leaves out the hyperfine field of that order, which would split it.", "The remaining notes are on the crystal's structure and ground state.", "r²SCAN can give a metal moments that are too large, or that the real one lacks, and can choose the wrong order."], "caution": "The crystal's structure or ground state is in some doubt; see the notes after the results.", "structure": {"cell": {"a": 24.968, "b": 3.317, "c": 19.182, "beta": 122.84}, "sites": [["Ti", "4i", 0.0092, 0, 0.4119], ["Ti", "4i", 0.0111, 0, 0.9256], ["Ti", "4i", 0.0602, 0, 0.7807], ["Ti", "4i", 0.1527, 0, 0.7017], ["Ti", "4i", 0.1632, 0, 0.3445], ["Ti", "4i", 0.2001, 0, 0.9684], ["Ti", "4i", 0.2345, 0, 0.5405], ["Ti", "4i", 0.2821, 0, 0.8929], ["Ti", "4i", 0.2957, 0, 0.3726], ["Ti", "4i", 0.3042, 0, 0.75], ["Ti", "4i", 0.3291, 0, 0.1618], ["Ti", "4i", 0.3781, 0, 0.5689], ["Ti", "4i", 0.4051, 0, 0.0851], ["Ti", "4i", 0.4213, 0, 0.9288], ["Ti", "4i", 0.4315, 0, 0.4444], ["Ti", "4i", 0.4496, 0, 0.7777], ["S", "4i", 0.0541, 0, 0.3231], ["S", "4i", 0.107, 0, 0.1847], ["S", "4i", 0.1289, 0, 0.5324], ["S", "4i", 0.1302, 0, 0.0284], ["S", "4i", 0.257, 0, 0.2206], ["S", "4i", 0.4277, 0, 0.3092]], "relaxed_in": "r²SCAN", "starting_structure": "a measured one from the Crystallography Open Database"}, "values": {"sites": {"Ti1": {"Vzz_1e21_V_per_m2": 2.31, "asymmetry": 0.23, "Vzz_axis": "at 70° to its shortest bond (to S)", "isotope": "49Ti", "quadrupole_coupling_size_MHz": 13.8, "highest_NQR_line_MHz": 2.94}, "Ti2": {"Vzz_1e21_V_per_m2": 4.38, "asymmetry": 0.37, "Vzz_axis": "towards a neighbouring S", "isotope": "49Ti", "quadrupole_coupling_size_MHz": 26.2, "highest_NQR_line_MHz": 5.53}, "Ti3": {"Vzz_1e21_V_per_m2": -1.97, "asymmetry": 0.67, "Vzz_axis": "at 16° to its shortest bond (to S)", "isotope": "49Ti", "quadrupole_coupling_size_MHz": 11.8, "highest_NQR_line_MHz": 2.41}, "Ti4": {"Vzz_1e21_V_per_m2": -2.54, "asymmetry": 0.67, "Vzz_axis": "at 76° to its shortest bond (to S)", "isotope": "49Ti", "quadrupole_coupling_size_MHz": 15.2, "highest_NQR_line_MHz": 3.1}, "Ti5": {"Vzz_1e21_V_per_m2": -1.22, "asymmetry": 0.54, "Vzz_axis": "along b", "isotope": "49Ti", "quadrupole_coupling_size_MHz": 7.31, "highest_NQR_line_MHz": 1.52}, "Ti6": {"Vzz_1e21_V_per_m2": 2.57, "asymmetry": 0.54, "Vzz_axis": "towards a neighbouring S", "isotope": "49Ti", "quadrupole_coupling_size_MHz": 15.3, "highest_NQR_line_MHz": 3.18}, "Ti7": {"Vzz_1e21_V_per_m2": 3.06, "asymmetry": 0.67, "Vzz_axis": "at 15° to its shortest bond (to S)", "isotope": "49Ti", "quadrupole_coupling_size_MHz": 18.3, "highest_NQR_line_MHz": 3.72}, "Ti8": {"Vzz_1e21_V_per_m2": -4.81, "asymmetry": 0.3, "Vzz_axis": "at 66° to its shortest bond (to S)", "isotope": "49Ti", "quadrupole_coupling_size_MHz": 28.7, "highest_NQR_line_MHz": 6.1}, "Ti9": {"Vzz_1e21_V_per_m2": -2.79, "asymmetry": 0.31, "Vzz_axis": "at 65° to its shortest bond (to S)", "isotope": "49Ti", "quadrupole_coupling_size_MHz": 16.7, "highest_NQR_line_MHz": 3.54}, "Ti10": {"Vzz_1e21_V_per_m2": -5.06, "asymmetry": 0.04, "Vzz_axis": "at 72° to its shortest bond (to S)", "isotope": "49Ti", "quadrupole_coupling_size_MHz": 30.2, "highest_NQR_line_MHz": 6.47}, "Ti11": {"Vzz_1e21_V_per_m2": -2.27, "asymmetry": 0.58, "Vzz_axis": "along b", "isotope": "49Ti", "quadrupole_coupling_size_MHz": 13.5, "highest_NQR_line_MHz": 2.8}, "Ti12": {"Vzz_1e21_V_per_m2": -3.19, "asymmetry": 0.27, "Vzz_axis": "at 68° to its shortest bond (to S)", "isotope": "49Ti", "quadrupole_coupling_size_MHz": 19.0, "highest_NQR_line_MHz": 4.05}, "Ti13": {"Vzz_1e21_V_per_m2": -2.64, "asymmetry": 0.33, "Vzz_axis": "at 79° to its shortest bond (to S)", "isotope": "49Ti", "quadrupole_coupling_size_MHz": 15.8, "highest_NQR_line_MHz": 3.34}, "Ti14": {"Vzz_1e21_V_per_m2": -3.85, "asymmetry": 0.27, "Vzz_axis": "at 72° to its shortest bond (to S)", "isotope": "49Ti", "quadrupole_coupling_size_MHz": 23.0, "highest_NQR_line_MHz": 4.9}, "Ti15": {"Vzz_1e21_V_per_m2": -3.92, "asymmetry": 0.16, "Vzz_axis": "at 65° to its shortest bond (to S)", "isotope": "49Ti", "quadrupole_coupling_size_MHz": 23.4, "highest_NQR_line_MHz": 5.01}, "Ti16": {"Vzz_1e21_V_per_m2": -4.02, "asymmetry": 0.14, "Vzz_axis": "at 73° to its shortest bond (to S)", "isotope": "49Ti", "quadrupole_coupling_size_MHz": 24.0, "highest_NQR_line_MHz": 5.14}, "S1": {"Vzz_1e21_V_per_m2": 1.21, "asymmetry": 0.77, "isotope": "33S", "quadrupole_coupling_size_MHz": 2.04, "highest_NQR_line_MHz": 1.12}, "S2": {"Vzz_1e21_V_per_m2": 1.48, "asymmetry": 0.42, "isotope": "33S", "quadrupole_coupling_size_MHz": 2.49, "highest_NQR_line_MHz": 1.28}, "S3": {"Vzz_1e21_V_per_m2": -2.0, "asymmetry": 0.37, "isotope": "33S", "quadrupole_coupling_size_MHz": 3.36, "highest_NQR_line_MHz": 1.72}, "S4": {"Vzz_1e21_V_per_m2": 1.49, "asymmetry": 0.25, "isotope": "33S", "quadrupole_coupling_size_MHz": 2.5, "highest_NQR_line_MHz": 1.26}, "S5": {"Vzz_1e21_V_per_m2": 1.65, "asymmetry": 0.25, "isotope": "33S", "quadrupole_coupling_size_MHz": 2.78, "highest_NQR_line_MHz": 1.4}, "S6": {"Vzz_1e21_V_per_m2": 1.04, "asymmetry": 0.36, "isotope": "33S", "quadrupole_coupling_size_MHz": 1.74, "highest_NQR_line_MHz": 0.888}}}, "ground_state": {"method": "r²SCAN", "program": "dft", "energy_above_hull_meV_per_atom": 10, "magnetic_order": "ferrimagnetic", "kind_of_order_is_decided_in_this_method": false}, "notes_on_the_results": {"notes": ["At S1, S2, S3, S4, S5 and S6, a coarser mesh of k-points may change the gradient by up to a quarter, or by 0.04 × 10²¹ V/m² where it is small.", "The remaining notes are on the crystal's structure and ground state.", "The magnetic order is undecided, since the lowest states are too close to rank with confidence."]}, "run_times": {"this_property": ["r²SCAN single point with electric field gradients, 2 runs (44 atoms, spin-polarised): 5.1 min (90 k-points) and 6.9 min (216 k-points) on 16 vCPUs (AMD EPYC)."]}}